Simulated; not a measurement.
{"material": "amorphous Sn₅₈In₂₄Mg₁₈ oxide", "nominal_atomic_percent": {"In": 8.89, "Mg": 6.67, "O": 62.96, "Sn": 21.48}, "how_its_cells_were_made": "The learned potential PET-MAD-S 1.6 cooled 6 melts of about 99 atoms (starting temperature 3400 to 3800 K) at 75 to 250 K/ps, with its pressure corrected to DFT's, to 45% of their starting temperature, and then to 300 K in a few ps. VASP, in r²SCAN+rVV10 without spin, then relaxed each glass's atoms and volume at 0 K. Springs kept the hot anions from pairing. So fast a quench leaves more disorder than a real glass has, and the composition may really crystallise or unmix.", "cell": "Number 2 of 6. One cell's values scatter about the glass's.", "atoms_in_the_cell": {"In": 10, "Mg": 6, "O": 63, "Sn": 21}, "structure": {"method": "A learned potential's quench, last relaxed in r²SCAN+rVV10 by our DFT code.", "cubic_cell_side_angstrom": 10.651, "positions_angstrom": {"In": [[3.68, 2.17, 2.27], [3.81, 9.6, 3.03], [10.04, 4.24, 7.79], [4.59, 5.09, 3.52], [5.19, 3.47, 10.59], [9.15, 1.35, 4.85], [9.92, 8.74, 3.15], [1.94, 4.49, 10.14], [2.45, 7.43, 5.31], [2.77, 10.41, 6.7]], "Mg": [[6.85, 2.67, 2.61], [0.97, 1.52, 1.66], [8.15, 3.6, 10.3], [4.66, 9.01, 8.56], [1.35, 0.32, 4.23], [8.14, 9.59, 9.37]], "O": [[5.98, 8.91, 6.99], [2.97, 3.85, 6.47], [0.36, 1.99, 3.74], [0.73, 4.56, 3.45], [9.03, 2.71, 8.77], [10.3, 10.04, 4.83], [1.58, 0.41, 0.03], [0.58, 4.96, 6.09], [3.19, 3.35, 3.96], [10.43, 2.34, 6.39], [5.11, 3.63, 1.96], [6.23, 6.15, 7.37], [7.61, 1.97, 6.32], [2.38, 1.48, 5.55], [2.89, 8.41, 9.95], [8.0, 6.88, 0.52], [10.56, 10.3, 1.86], [7.59, 9.87, 0.75], [9.13, 5.91, 3.33], [7.1, 1.94, 0.54], [3.22, 5.99, 8.72], [8.46, 3.25, 4.02], [4.88, 0.69, 6.07], [5.47, 7.53, 9.72], [6.56, 5.84, 4.36], [4.29, 6.33, 5.75], [6.46, 4.59, 9.62], [8.66, 7.73, 5.69], [7.61, 10.32, 5.14], [0.67, 10.33, 7.45], [4.84, 9.27, 1.15], [0.55, 7.31, 4.08], [4.4, 1.47, 0.24], [2.51, 0.56, 2.65], [3.67, 3.47, 9.18], [0.68, 5.74, 9.01], [6.3, 10.46, 9.01], [2.24, 2.85, 0.8], [3.58, 0.22, 8.51], [8.17, 0.83, 2.9], [5.4, 6.43, 1.94], [7.82, 4.36, 1.66], [0.06, 7.67, 1.41], [1.13, 2.51, 8.83], [8.67, 10.41, 7.53], [5.44, 8.66, 4.13], [2.57, 9.45, 4.76], [5.56, 3.58, 6.88], [0.1, 5.17, 0.97], [0.57, 7.54, 6.73], [8.56, 7.79, 8.81], [2.51, 8.3, 1.93], [2.81, 5.86, 0.86], [8.86, 5.24, 9.33], [5.48, 0.61, 2.65], [2.91, 6.28, 3.61], [9.89, 2.5, 1.17], [9.59, 0.2, 9.89], [8.6, 4.99, 6.36], [0.35, 8.29, 9.6], [5.76, 3.18, 4.35], [3.1, 8.36, 7.23], [7.91, 8.29, 2.97]], "Sn": [[10.25, 1.24, 8.26], [7.1, 6.44, 9.2], [1.31, 3.27, 5.11], [4.24, 2.51, 5.61], [2.75, 1.61, 9.63], [1.81, 7.42, 8.46], [9.87, 9.08, 6.61], [9.86, 6.16, 5.22], [7.38, 6.35, 2.35], [1.29, 9.2, 0.52], [8.9, 0.75, 1.01], [9.68, 4.04, 2.5], [6.85, 9.94, 3.38], [4.35, 5.07, 7.43], [7.2, 3.82, 5.62], [4.16, 7.41, 0.61], [5.89, 0.18, 0.35], [6.11, 7.4, 5.71], [1.38, 6.27, 2.34], [6.69, 0.2, 6.87], [9.86, 6.69, 10.32]]}}, "density": {"method": "The volume that VASP's r²SCAN+rVV10 gave after the learned potential's quench.", "known_error": "It was 4% from the measured density (root mean square) in 45 oxide glasses and dense films.", "g_per_cm3": 6.59}, "thermal_conductivity": {"method": "Calculated by the harmonic theory of Allen and Feldman, in r²SCAN+rVV10 without spin, by our plane-wave PAW DFT code. That relaxed the cell's atoms again at its volume, to 0.003 eV/Å, and found its force constants by perturbation theory, at 500 eV and Γ. They were interpolated to 4×4×4 wavevectors, with the long-ranged forces of the Born charges. A mode's diffusivity sums its couplings to the others by the heat flux, and we gave that sum's delta function a Gaussian's standard deviation of 1.1 meV, which is four spacings of the lower half of the modes. The modes have Bose–Einstein statistics, and the structure is frozen at every temperature. Anharmonicity, the long free paths of sound waves, any electrons' heat and a film's interfaces are left out.", "known_error": "It usually reads low, and it failed its check on films. For about 55 bulk oxide glasses at room temperature, it gave a median 0.8 of the measured value, and 0.65 to 1.1 for eight in ten. About a quarter of those were measured as diffusivities, which we multiplied by our own heat capacities. For 19 oxide and nitride films the median was 0.8 too, but that range was 0.5 to 1.6, and it predicted the changes between one laboratory's films no better than assuming none. In–Zn and In–Ga–Zn oxides read 0.45 to 0.75, and no oxide of Hf or Zr could be checked. Other temperatures are nearly unchecked, and the cold values can be much lower still, as Si₃N₄'s was at 100 K.", "at_300_k_w_per_m_k": 0.916, "along_x_y_and_z_at_300_k_w_per_m_k": [0.94, 0.882, 0.925], "by_temperature_w_per_m_k": {"100 K": 0.469, "150 K": 0.645, "200 K": 0.77, "250 K": 0.856, "300 K": 0.916, "400 K": 0.988, "500 K": 1.03, "600 K": 1.05}}, "dielectric_response": {"method": "Perturbation theory in r²SCAN+rVV10 by our DFT code, on a shifted 2×2×2 mesh, with the ions' part from the harmonic modes at Γ. One soft mode can dominate that part in a cell.", "known_error": "These weren't themselves checked against measurements. In 356 oxide cells both constants were a median 2% above those of a method in VASP, whose static constant erred by about 25% against measured oxides. That one was 1.6 to 1.8 times too high for five of nine films with much La or Zr, and only 0.4 to 0.6 of the four highest measured constants, those of Nb₂O₅, SrTa₂O₆, LaLuO₃ and a bismuth borate.", "electronic_dielectric_constant": 4.32, "static_dielectric_constant": 18.2, "mean_born_charges_e": {"In": 3.35, "Mg": 2.15, "O": -2.12, "Sn": 4.14}}, "notes_on_the_results": {"remarks": ["1 of the 6 melts showed Bragg peaks at first, and ended amorphous only when cooled again, faster."]}, "run_times": ["r²SCAN+rVV10 relaxation, perturbation theory with a field and Allen–Feldman sums in our DFT code (100 atoms): 680 s on 16 vCPUs (AMD EPYC)."]}